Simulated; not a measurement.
{"formula": "Sc2Rh5SiB2", "space_group": "P4/mbm", "property": "plasma frequency and Fermi velocity", "method": {"name": "r²SCAN", "program": "The DFT code and BoltzTraP2 26.3.1", "known_error": "In our tests on 28 metals, its plasma frequencies missed the measured ones by 13% in the median and were mostly too high, most of all in the magnets Fe and FeSn, at 1.7 and 2.6 times the measured."}, "notes": ["BoltzTraP2 interpolated the bands from 220 irreducible k-points. The sums over the Fermi surface are at 300 K, without spin–orbit coupling. The plasma frequency is Drude's, unscreened. All electrons are taken to have one mean free path λ, which isn't calculated. Correlations that make electrons heavier are left out."], "caution": "Some of these results are doubtful; see the notes after them.", "values": {"plasma_frequency_eV": 3.22, "rms_fermi_velocity_1e5_m_per_s": 5.15, "resistivity_times_mean_free_path_1e-16_ohm_m2": 25.1, "lowest_plasma_frequency_eV": 1.36, "highest_plasma_frequency_eV": 5.24, "resistivity_times_mean_free_path_along_best_axis_1e-16_ohm_m2": 9.73, "resistivity_times_mean_free_path_along_worst_axis_1e-16_ohm_m2": 120}, "structure": {"cell": {"a": 9.106, "c": 3.105}, "sites": [["Sc", "4g", 0.1745, 0.6745, 0], ["Rh", "2c", 0, 0.5, 0.5], ["Rh", "8j", 0.071, 0.2123, 0.5], ["Si", "2a", 0, 0, 0], ["B", "4g", 0.3759, 0.8759, 0]], "relaxed_in": "r²SCAN", "starting_structure": "a calculated one from the Materials Cloud three-dimensional crystals database, as copied in the data set Massive Atomic Diversity"}, "ground_state": {"method": "r²SCAN", "program": "dft", "energy_above_hull_meV_per_atom": 0, "magnetic_order": "none"}, "notes_on_the_results": {"notes": ["The plasma frequency is 1.36 eV in the ab plane and 5.24 along c, with a root mean square of 3.22. On their own k-mesh, these sums have 0.19 states per eV and atom at the Fermi level.", "The resistivity times λ is 120 × 10⁻¹⁶ Ω m² in the ab plane and 9.73 along c, with a harmonic mean of 25.1.", "Its free electrons move almost only along one direction. Such a metal often opens a gap by a Peierls distortion, which needs a larger cell or less symmetry than the relaxation allows."]}, "run_times": {"this_property": ["r²SCAN single point with band energies, 5 runs (20 atoms, 162 k-points): from 11 s (bands at 45 k-points) to 31 s (bands at 320 k-points) on 16 vCPUs (AMD EPYC), summing to 1.8 min.", "BoltzTraP2, band interpolation and Boltzmann transport, 3 runs (20 atoms): from 5 s (10 bands, 45 irreducible k-points) to 6 s (11 bands, 96 irreducible k-points) on 4 vCPUs (AMD EPYC), summing to 16 s.", "Together these used 30 vCPU-minutes."]}}